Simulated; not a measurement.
{"film": "amorphous In–Ga oxide (In:Ga = 1:2)", "defect": "one added H", "method": "Plane-wave PAW DFT in VASP 6.6.1, with the potentials In_d, Ga_d_GW, Zn, O and H, at 450 eV, in a periodic amorphous cell of about 72 metal atoms, made self-consistent at the one k-point (¼, ¼, ¼). Each run begins with a rough one in PBEsol, which in a charged cell gives a BRMIX warning, as it starts from neutral atoms. Every run is a single point at a structure that r²SCAN relaxed in our DFT code, in a cell that a learned potential had quenched. A defect's structure is a minimum from a search about one site. It needn't be the lowest there, nor its charge the stable one. The cell has one defect for about 100 O, and a uniform background cancels any charge. Its O are matched to the perfect film's by the least movement, which also names any vacant site, and a distance from the defect is from the nearest of that site and its H. r²SCAN and LAK are meta-GGAs, and HSE06 is a screened hybrid. A quadrupole coupling, as NMR sees it, is C_Q = eQV_zz/h, where V_zz is the largest principal value in size of the electric field gradient at the nucleus, with the atoms at rest and no spin. η is that tensor's asymmetry, from 0 to 1, and near 1 the sign of C_Q means little. Q is 2.85783 for ²H, −25.58 for ¹⁷O, 772 for ¹¹⁵In, 107 for ⁷¹Ga and 122 for ⁶⁷Zn, in mb (Pyykkö, Mol. Phys. 116, 1328, 2018), the last good to 8%. The cores are frozen, so their polarisation is left out. The atoms described are any H, any hydroxyl's O, the nearest metal to any H on metal and, where electrons are trapped, the nearby metal or pair of metals whose spheres gain most s electrons in r²SCAN. Beside an H, those must also match the metals that hold the electrons in our DFT code. If that leaves no O or no metal, the most changed one is added, which is that within 4 Å whose 1s level the defect moves most, up or down. In, Ga and Zn count as bonded to O within 2.65, 2.35 and 2.5 Å, and to H within 2.45, 2.2 and 2.25, and H to O within 1.3.", "film's_making": "The film is modelled by 8 cubic, periodic and stoichiometric cells of 180 atoms, with no surface and no hydrogen of their own. A learned potential cooled each from a melt, at 10 K/ps from 1,900 to 700 K, at no pressure. r²SCAN relaxed the cells to zero pressure, though a cube keeps a shear stress of about 1 GPa, and aged them: it put a vacancy (neutral, and +2) or a proton at each O, or a hydride beside each metal atom, relaxed, undid that and relaxed again, and kept any form that was over 0.04 eV lower with no O–O or metal–metal bond. A wider search can still find lower ones. A sputtered or ALD film isn't made so, and its structure may differ.", "known_errors": "Against PySCF's r²SCAN with all electrons in 11 small molecules, the gradients at In, Ga and Zn were on average 10 to 12% too small with the usual potentials, and 2 to 4% with semicore ones, which free the next s and p shells. With either they were about 4% too small at O, and 3% too large at H. In four cells of amorphous InGaZnO₄, semicore potentials raised In's by 10%, Ga's by 9% and Zn's by 4%. No value here is corrected for that. In five defects' cells with the usual potentials, a cutoff of 600 eV or four k-points moved an element's in r²SCAN by under 1% on average. No larger cell was tried, and no second code has repeated a film.", "lab_check": "Against seven measured couplings of Zn, Ga and O in crystalline oxides and hydroxides, r²SCAN's median miss was 20%, which misses our bar of 15%, LAK's 20% and HSE06's 18%. r²SCAN's were 20 to 26% too small at three Ga, 43% at the one Zn, and up to 17% too large at three O. With semicore potentials, which we tried afterwards, its median miss was 18%. We found none at In or H, or in a film.", "series": "Quadrupole couplings: added H atoms in amorphous In–Ga oxide (In:Ga = 1:2)", "cell": {"name": "cell 8, site 72", "atoms_with_no_defect": "In24 Ga48 O108", "side_Å": 13.18, "film's_density_g/cm³": 5.82}, "charge": "−1", "hydrogen_is": "H on metal", "atoms_within_4_Å_of_the_defect_or_described_below,_by_their_numbers_in_this_cell,_xyz_in_Å": "H 180: 0.00 0.00 0.00; Ga 69: -1.52 0.56 -0.33; Ga 60: 0.72 0.24 1.71; O 160: -1.17 0.67 1.98; O 72: -1.06 0.45 -2.24; O 124: 2.23 -0.73 1.08; O 114: 1.31 2.01 1.10; O 164: -2.42 -1.19 0.17; O 166: -1.04 2.59 -0.58; O 132: -0.10 -2.98 0.10; O 176: 0.94 -1.59 -2.46; O 154: 0.26 -1.59 2.63; In 22: -2.05 -1.24 2.34; O 119: 2.92 0.52 -1.58; Ga 54: -0.12 3.25 1.06; Ga 42: -0.85 -1.13 -3.13; O 121: -3.27 1.30 -0.26; In 23: 1.71 -2.75 1.40; Ga 32: 0.78 -3.16 -1.49; Ga 61: 3.58 0.01 0.13; In 5: -0.63 2.46 -2.66; O 92: 1.01 0.91 3.50; Ga 40: -2.58 -2.74 -0.81; O 168: -1.26 -2.84 -2.32; Ga 53: 2.58 -0.82 -2.84", "about_this_form": ["This form came from a search for H on metal, which usually isn't the lowest at this charge: in r²SCAN a hydroxyl beside a metal–metal bond is often lower."], "nuclei": [{"nucleus": "²H of atom 180", "is": "an H on metal", "neighbours_(and_how_many_O_each_metal_has)": "Ga at 1.65 Å (5 O), Ga at 1.87 Å (5 O); nearest O at 2.40 and 2.52 Å", "C_Q_MHz": {"r²SCAN": 0.06, "LAK": 0.063, "HSE06": 0.062}, "η": {"r²SCAN": 0.41, "LAK": 0.4, "HSE06": 0.41}}, {"nucleus": "¹⁷O of atom 160", "is": "the most changed O within 4 Å", "neighbours_(and_how_many_O_each_metal_has)": "Ga at 1.95 Å (5 O), Ga at 1.99 Å (6 O), In at 2.13 Å (6 O), Ga at 2.34 Å (5 O)", "from_the_defect_Å": 2.4, "in_the_perfect_film": "Ga at 1.87 Å (5 O), Ga at 1.90 Å (5 O), In at 2.17 Å (6 O)", "moved_from_there_Å": 0.64, "in_the_perfect_film_in_r²SCAN": {"C_Q_MHz": 3.65, "η": 0.4}, "C_Q_MHz": {"r²SCAN": 1.69, "LAK": 1.57, "HSE06": 1.74}, "η": {"r²SCAN": 0.56, "LAK": 0.52, "HSE06": 0.6}}, {"nucleus": "⁷¹Ga of atom 69", "is": "the nearest metal to an H on metal", "neighbours": "O at 1.91, 1.97, 2.04, 2.09 and 2.34 Å; H at 1.65 Å; nearest metal Ga at 3.04 Å", "from_the_defect_Å": 1.65, "in_the_perfect_film": "O at 1.86, 1.89, 1.90, 2.02 and 2.09 Å; nearest metal Ga at 3.04 Å", "moved_from_there_Å": 0.21, "in_the_perfect_film_in_r²SCAN": {"C_Q_MHz": 12.4, "η": 0.32}, "C_Q_MHz": {"r²SCAN": -26.9, "LAK": -27.2, "HSE06": -27.6}, "η": {"r²SCAN": 0.45, "LAK": 0.45, "HSE06": 0.44}}], "other_atoms_within_4_Å": {"columns": "the atom (and its neighbours), its distance from the defect in Å, C_Q in MHz in the perfect film in r²SCAN, the same here in r²SCAN, LAK and HSE06, and η here in r²SCAN", "rows": ["Ga 60 (5 O and 1 H, was 5 O) 1.87 -10.0 -11.4 -11.5 -12.0 0.09", "O 72 (InGa2) 2.52 5.95 5.82 5.49 6.02 0.21", "O 124 (InGa2) 2.59 5.01 5.15 4.73 5.43 0.45", "O 114 (InGa2) 2.64 4.93 4.99 4.66 5.16 0.47", "O 164 (InGa2) 2.71 4.51 4.72 4.52 4.86 0.54", "O 166 (In2Ga2) 2.85 -2.82 -3.12 -2.97 -3.20 0.46", "O 132 (InGa2) 2.98 -3.64 -3.81 -3.65 -3.93 0.80", "O 176 (Ga3) 3.08 5.39 5.39 5.02 5.62 0.32", "O 154 (In2Ga2) 3.09 -2.99 -3.56 -3.47 -3.62 0.78", "In 22 (6 O) 3.35 -169 -207 -206 -218 0.97", "O 119 (Ga3) 3.36 6.72 6.79 6.37 6.99 0.25", "Ga 54 (5 O) 3.42 -26.2 -24.9 -25.2 -25.8 0.27", "Ga 42 (5 O) 3.44 -12.4 -15.5 -15.7 -16.1 0.47", "O 121 (InGa2) 3.53 4.69 4.94 4.57 5.18 0.64", "In 23 (6 O) 3.53 167 162 161 168 0.86", "Ga 32 (5 O) 3.58 19.1 19.5 19.8 20.3 0.57", "Ga 61 (4 O) 3.58 12.5 14.1 14.1 14.7 0.42", "In 5 (5 O) 3.68 261 247 242 260 0.36", "O 92 (InGa2) 3.75 5.73 4.64 4.44 4.77 0.58", "Ga 40 (4 O) 3.85 22.1 22.8 22.9 23.8 0.63", "O 168 (Ga4) 3.88 2.71 2.87 2.77 2.94 0.74", "Ga 53 (4 O) 3.92 -8.3 -8.0 -8.2 -8.3 0.66"]}, "run_times": ["r²SCAN ground state, with core levels and field gradients, in VASP, 2 runs (180 to 181 atoms): 615 to 852 s each on 16 vCPUs (AMD EPYC).", "LAK ground state, with core levels and field gradients, in VASP (181 atoms): 950 s on 16 vCPUs (AMD EPYC).", "HSE06 ground state, with core levels and field gradients, in VASP (181 atoms): 3,257 s on 16 vCPUs (Intel Xeon)."]}